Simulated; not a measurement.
{"formula": "Na2ZnPtO4", "space_group": "P2/m", "property": "band gap", "method": {"name": "HSE06, without phonons or spin–orbit coupling, but for the values that name the coupling", "program": "dft", "known_error": "We have no test on such crystals, and in our tests on nine compounds of Pd, Pt or Ir without moments, none an oxide, fluoride or chloride, HSE06 missed the measured gap by 0.3 eV on average, either way."}, "notes": ["If this gap lies between the filled and the empty d levels of Pt, excitations within that shell can absorb light far below it.", "The change that spin–orbit coupling makes to the gap is from HSE06 made self-consistent with it.", "Coordinates of k are in the reciprocal axes of the conventional cell."], "values": {"band_gap_eV": 2.61, "gap_type": "indirect", "valence_top_at": "zone-boundary point k = (0, 0, 0.5)", "conduction_bottom_at": "zone-boundary point k = (0.5, 0, −0.5)", "least_direct_gap_eV": 3.08, "least_direct_gap_at": "zone-boundary point k = (0.5, 0, −0.5)", "band_gap_with_spin_orbit_eV": 2.71, "least_direct_gap_with_spin_orbit_eV": 3.1}, "structure": {"cell": {"a": 5.422, "b": 3.099, "c": 5.525, "beta": 109.46}, "sites": [["Na", "1a", 0, 0, 0], ["Na", "1e", 0.5, 0.5, 0], ["Zn", "1f", 0, 0.5, 0.5], ["Pt", "1g", 0.5, 0, 0.5], ["O", "2m", 0.2448, 0, 0.7037], ["O", "2n", 0.2826, 0.5, 0.2964]], "relaxed_in": "r²SCAN", "starting_structure": "a calculated one, made by putting other elements into a structure from the Materials Project or the Crystallography Open Database and relaxing it with the learned potential PET-OMat"}, "ground_state": {"method": "r²SCAN", "program": "dft", "energy_above_hull_meV_per_atom": 19, "band_gap_eV": 1.36, "band_gap_with_spin_orbit_eV": 1.44, "magnetic_order": "none"}, "run_times": {"this_property": ["HSE06 single point with band energies, 2 runs (8 atoms): 10 s (48 k-points, bands at 1 k-point) and 17 s (180 k-points, bands at 7 k-points) on 16 vCPUs (AMD EPYC).", "HSE06+SOC single point with band energies (8 atoms, 48 k-points, bands at 1 k-point): 41 s on 16 vCPUs (AMD EPYC).", "Together these used 18 vCPU-minutes."]}}